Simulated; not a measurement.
{"formula": "Bi2Te2S", "space_group": "R-3m", "property": "point defect", "of": {"defect": "Te on S's site"}, "method": {"name": "HSE06 supercell at one k-point, with the atoms held where r²SCAN+rVV10 left them after a search in PBEsol, and corrected for its size", "program": "VASP 6.6.1, with our DFT code for the band gap and the permittivities, and pydefect 0.10.1 for the correction", "known_error": "This sort of defect wasn't checked systematically, but donors' levels deeper than 0.1 eV were 0.3 eV from measured ones on average, and anion vacancies' 0.5 eV."}, "notes": ["Charges from +2 to −2 were calculated, in a supercell of 50 atoms whose images lie 11.3 Å apart. There, at one mean-value k-point, away from Γ, VASP relaxed 15 defect structures with PBEsol, and then, with r²SCAN+rVV10, the best at each charge that the defect held. A relaxation stops, often at its first step in the second functional, once it is predicted to gain under 4 meV more in the first or 8 meV in the second, and that gain is counted. One that runs out of steps may have up to 50 meV left. The size correction (after Kumagai and Oba) uses a static permittivity of 16 to 84 by axis.", "An electron that might trap itself beside it wasn't sought. Only the nearest neighbours are listed, so longer bonds may be left out.", "The remaining notes are on the crystal's structure and ground state.", "The ground state's two gaps alone don't show whether spin–orbit coupling has inverted the bands.", "Without spin–orbit coupling, the gap in r²SCAN+rVV10 of a compound of Pb, Bi or Po can be far wider than the real one, as it is in PbTe and Bi₂Te₃.", "With spin–orbit coupling a gap in r²SCAN+rVV10 is usually too narrow, unless the bands are inverted, so it needn't be nearer the real one than the gap without."], "caution": "The crystal's structure or ground state is in some doubt; see the notes after the results.", "structure": {"cell": {"a": 4.256, "c": 30.538}, "sites": [["Bi", "6c", 0, 0, 0.3901], ["Te", "6c", 0, 0, 0.2185], ["S", "3a", 0, 0, 0]], "relaxed_in": "r²SCAN+rVV10", "starting_structure": "a measured one from the Crystallography Open Database"}, "values": {"host_band_gap_eV": 0.78, "stable_charges": [0], "transition_levels": []}, "ground_state": {"method": "r²SCAN+rVV10", "program": "our DFT code", "energy_above_hull_meV_per_atom": 0, "magnetic_order": "none"}, "notes_on_the_results": {"notes": ["VASP then ran HSE06 on one of the defect's structures and on the perfect cell, with the atoms held. Those are the states that were stable in r²SCAN or might become so, and the hybrid hasn't tested any other charge. The valence-band top is the perfect cell's highest level, moved by r²SCAN's step from its k-point to the true top, and the gap of 0.8 eV is HSE06's by our DFT code. These values leave out spin–orbit coupling, which narrows the ground state's gap by 0.41 eV.", "The defect is neutral at every Fermi level, with no level found in the gap. No positive state was found to be stable in the gap. No negative state was found to be stable in the gap.", "Counting from the valence-band top, the study from r²SCAN+rVV10's energies, in the same gap, has no level in the gap.", "At a charge of 0, it has 6 Bi at 3.16 Å, where S had 6 Bi at 3.01 Å.", "The remaining notes are on the crystal's structure and ground state.", "Learned potentials relaxed some other structures of this formula and put them higher, and DFT didn't calculate them, so one may still be lower."]}, "run_times": {"this_property": ["Our DFT code, r²SCAN single point, 2 runs (5 atoms): 3 s (64 k-points) and 5 s (338 k-points) on 4 vCPUs (AMD EPYC).", "Our DFT code, r²SCAN single point with band energies, 3 runs (5 atoms): from 3 s (169 k-points, bands at 3 k-points) to 6 s (169 k-points, bands at 88 k-points) on 4 vCPUs, summing to 14 s.", "Our DFT code, HSE06 single point with band energies (5 atoms, 100 k-points, bands at 3 k-points): 28 s on 16 vCPUs (AMD EPYC).", "Our DFT code, r²SCAN DFPT Γ-point phonons, permittivity and Born charges with their ground state (5 atoms, 338 k-points, further k-points of its own for the field's response): 2.3 min on 4 vCPUs (Intel Xeon 6975P-C).", "pydefect, finite-size charge corrections, 15 runs: 2 to 3 s each on 4 vCPUs (Intel Xeon), summing to 31 s.", "Its runs, timed or not, include those on the perfect crystal, and the semilocal search for the defect's structures."]}}